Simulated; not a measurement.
{"formula": "Na2MgMnO4", "space_group": "P2/m", "property": "magnetic ordering temperature, exchange couplings and magnons", "method": {"name": "r²SCAN+U (U = 1.7 eV on Mn) fit to collinear orders' energies, with a classical Monte Carlo", "program": "The DFT code and UppASD 6.0.2", "known_error": "On oxides and fluorides with a U it was mostly too low, and came within a quarter of the measured ordering temperature for 7 of 9 in our first test but only 1 of 11 in a second, where it gave 0.1 to 2 times the measured one, and it was far too high for a ferromagnetic iodide."}, "notes": ["The couplings are from the energies of collinear orders, with the relaxed crystal held. 20 runs were made, in cells of up to 32 atoms. The k-meshes have 36 to 70 points.", "The magnons are from linear spin-wave theory without anisotropy.", "The Curie–Weiss temperature is much rougher than an ordering temperature, and can have the wrong sign where couplings compete.", "A coupling's neighbours are the number of such pairs that an atom of its first site has, on average.", "With the same couplings, quantum spins S would have mean-field and Curie–Weiss temperatures (S + 1)/S times as large as these classical ones.", "With a U the couplings and magnons may still be too strong. Classical spins order too low, which can hide that in the temperature.", "The remaining notes are on the crystal's structure and ground state.", "In our tests on oxides, the gap in r²SCAN with a U missed measured ones by 0.5 eV on average, and was about as often too wide as too narrow.", "r²SCAN+U can choose the wrong magnetic order, or give one to a crystal that really has none."], "structure": {"cell": {"a": 5.162, "b": 2.962, "c": 5.553, "beta": 107.83}, "sites": [["Na", "1a", 0, 0, 0], ["Na", "1e", 0.5, 0.5, 0], ["Mg", "1f", 0, 0.5, 0.5], ["Mn", "1g", 0.5, 0, 0.5], ["O", "2m", 0.2543, 0, 0.6971], ["O", "2n", 0.2858, 0.5, 0.3039]], "relaxed_in": "r²SCAN+U (U = 1.7 eV on Mn)", "starting_structure": "a calculated one, made by putting other elements into a structure from the Materials Project or the Crystallography Open Database and relaxing it with the learned potential PET-OMat"}, "values": {"neel_temperature_K": 22, "mean_field_temperature_K": 73, "curie_weiss_temperature_K": 60, "model_keeps_the_order": true, "magnon_bandwidth_meV": 27, "fastest_magnon_speed_km_per_s": 1.4, "slowest_magnon_speed_km_per_s": 0.3, "mean_spins_with_what_they_induce_μB": {"Mn": 3.0}, "chief_couplings": [{"pair": "Mn–Mn", "distance_Å": 2.96, "neighbours": 2, "spins": "parallel", "J_meV": 9.8}, {"pair": "Mn–Mn", "distance_Å": 5.16, "neighbours": 2, "spins": "opposed", "J_meV": -0.19}, {"pair": "Mn–Mn", "distance_Å": 5.92, "neighbours": 2, "spins": "parallel", "J_meV": -1.1}, {"pair": "Mn–Mn", "distance_Å": 5.95, "neighbours": 4, "spins": "opposed", "J_meV": -0.27}, {"pair": "Mn–Mn", "distance_Å": 6.29, "neighbours": 4, "spins": "opposed", "J_meV": -0.07}, {"pair": "Mn–Mn", "distance_Å": 6.32, "neighbours": 2, "spins": "parallel", "J_meV": -0.05}]}, "ground_state": {"method": "r²SCAN+U", "program": "dft", "energy_above_hull_meV_per_atom": 0, "magnetic_order": "antiferromagnetic"}, "notes_on_the_results": {"notes": ["They are fitted to E = −Σ J e·e over pairs of unit vectors, so a positive J favours parallel spins. There are 7 couplings, out to 6.3 Å, which take in those of longer bonds. Of the couplings, 1 is too small to tell from none, and taken as none. The fit misses the energies by 0.05 meV per spin, where those energies span 21 meV per spin.", "All of one atom's couplings add up to: Mn +19.0 meV. In such a sum each counts as positive where it favours this order. In the model, parallel spins lie 1.8 meV per spin above this order, with the structure held.", "In the model this order is stable against every small turn, so no spiral, canting or other order lies lower."]}, "run_times": {"this_property": ["r²SCAN+U single point, 14 runs (16 atoms, spin-polarised): from 18 s (60 k-points) to 28 s (70 k-points) on 4 vCPUs (Intel Xeon), summing to 5.4 min.", "r²SCAN+U single point, 6 runs (32 atoms, 36 k-points, spin-polarised): 15 to 20 s each on 16 vCPUs (Intel Xeon), summing to 1.7 min.", "UppASD, classical Heisenberg Monte Carlo temperature scan with the model's ground state and spin waves (2 spins and 16 couplings per cell, supercells of some thousands of spins): 24 s on 16 vCPUs (AMD EPYC).", "Together these used 55 vCPU-minutes."]}}